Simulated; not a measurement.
{"formula": "Sr3AsBrCl2", "space_group": "P4/mmm", "property": "effective masses", "method": {"name": "r²SCAN+rVV10 without spin–orbit coupling or phonons, as the bare bands' conductivity masses, averaged over each edge's carriers at 300 K", "program": "The DFT code and BoltzTraP2 26.3.1", "known_error": "In our tests against HSE06 with spin–orbit coupling, r²SCAN's mean masses were 8% off for the electrons of 12 semiconductors and 13% off for the holes of nine, which were mostly too light."}, "notes": ["A carrier's mass is the harmonic mean over directions.", "The distance to the next band is the least at one k-point, among the states within 0.1 eV of the edge.", "The remaining notes are on the crystal's structure and ground state.", "The gap in r²SCAN+rVV10 is typically 20 to 30% too narrow, by our tests."], "values": {"electron_mass_mₑ": 0.43, "electron_masses_by_direction_mₑ": {"in the ab plane": 0.32, "along c": 1.7}, "electron_density_of_states_mass_mₑ": 0.57, "effective_density_of_conduction_states_at_300_K_per_cm3": 1.1e+19, "conduction_bottom_at": "Γ", "distance_to_the_next_conduction_band_eV": 0.04, "hole_mass_mₑ": 0.5, "hole_masses_by_direction_mₑ": {"in the ab plane": 0.77, "along c": 0.3}, "hole_density_of_states_mass_mₑ": 0.66, "effective_density_of_valence_states_at_300_K_per_cm3": 1.3e+19, "valence_top_at": "Γ", "distance_to_the_next_valence_band_eV": 0.0}, "structure": {"cell": {"a": 6.149, "c": 6.033}, "sites": [["Sr", "1a", 0, 0, 0], ["Sr", "2e", 0, 0.5, 0.5], ["As", "1b", 0, 0, 0.5], ["Br", "1d", 0.5, 0.5, 0.5], ["Cl", "2f", 0, 0.5, 0]], "relaxed_in": "r²SCAN+rVV10", "starting_structure": "a calculated one from the Open Quantum Materials Database"}, "ground_state": {"method": "r²SCAN+rVV10", "program": "dft", "energy_above_hull_meV_per_atom": 22, "magnetic_order": "none"}, "run_times": {"this_property": ["r²SCAN+rVV10 single point with band energies (7 atoms, 36 k-points, bands at 36 k-points): 11 s on 4 vCPUs (Intel Xeon).", "r²SCAN+rVV10 single point with band energies, 5 runs (7 atoms, 36 k-points): from 6 s (bands at 160 k-points) to 11 s (bands at 320 k-points) on 16 vCPUs (Intel Xeon), summing to 46 s.", "BoltzTraP2, band interpolation and Boltzmann transport (7 atoms, 6 bands, 463 irreducible k-points): 13 s on 4 vCPUs (AMD EPYC).", "Together these used 14 vCPU-minutes."]}}